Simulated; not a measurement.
{"formula": "CaAgBi", "space_group": "P6_3mc", "property": "point defect", "of": {"defect": "C on Bi's site"}, "method": {"name": "HSE06 supercell at one k-point, with the atoms held where r²SCAN+rVV10 left them after a search in PBEsol, and corrected for its size", "program": "VASP 6.6.1, with our DFT code for the band gap and the permittivities, and pydefect 0.10.1 for the correction", "known_error": "Only two deep acceptors' levels were checked, which were 0.06 and 0.13 eV deeper than measured; those tests had no host whose gap r²SCAN closes."}, "notes": ["A shallow level's depth isn't the hybrid's own, since the model takes its mass and permittivity from the study in r²SCAN."], "caution": "Some of these results are doubtful; see the notes after them.", "values": {"host_band_gap_eV": 0.13, "stable_charges": [0, -1], "transition_levels": [{"charges": "0/-1", "above_valence_band_eV": 0.0, "below_conduction_band_eV": 0.13, "kind": "shallow acceptor"}]}, "structure": {"cell": {"a": 4.826, "c": 7.761}, "sites": [["Ca", "2a", 0, 0, 0], ["Ag", "2b", "1/3", "2/3", 0.1828], ["Bi", "2b", "1/3", "2/3", 0.7842]], "relaxed_in": "r²SCAN+rVV10", "starting_structure": "a calculated one from the Materials Project"}, "ground_state": {"method": "r²SCAN+rVV10", "program": "our DFT code", "energy_above_hull_meV_per_atom": 0, "magnetic_order": "none"}, "notes_on_the_results": {"notes": ["Charges from +1 to −1 were calculated, in a supercell of 48 atoms whose images lie 9.7 Å apart. There, at one mean-value k-point, away from Γ, VASP relaxed ten defect structures with PBEsol, and then, with r²SCAN+rVV10, the best at each charge that the defect held. A relaxation stops, often at its first step in the second functional, once it is predicted to gain under 4 meV more in the first or 8 meV in the second, and that gain is counted. One that runs out of steps may have up to 50 meV left. The size correction (after Kumagai and Oba) uses a static permittivity of 27 to 34 by axis, from our DFT code's perturbation theory with r²SCAN. That functional gives this crystal a direct gap of only 0.12 eV, so the permittivity is a rough one, from a coarse k-mesh that avoids the points of high symmetry.", "VASP then ran HSE06 on two of the defect's structures and on the perfect cell, with the atoms held. Those are the states that were stable in r²SCAN or might become so, and the hybrid hasn't tested any other charge. The valence-band top is the perfect cell's highest level, moved by r²SCAN's step from its k-point to the true top, and the gap of 0.1 eV is HSE06's by our DFT code. Spin–orbit coupling is left out, and may narrow that gap by up to about 1 eV.", "As the Fermi level rises through the gap, the defect's charge goes from 0 to −1. (0/−1) is shallow: no deeper state of its hole was found, and a hydrogen-like model with a calculated band mass of 0.26 free-electron masses binds it by under 0.01 eV. No positive state was found to be stable in the gap.", "Counting from the valence-band top, the study from r²SCAN+rVV10's energies, in the same gap, has (0/−1) shallow, under 0.01 eV from the valence-band top by a hydrogen-like model.", "At a charge of −1, it has 3 Ag at 2.17 to 2.37 Å and 3 Ca at 2.50 to 2.58 Å, where Bi had 4 Ag at 2.90 to 3.09 Å and 6 Ca at 3.25 to 3.55 Å (of which 3 Ca are now 4.01 to 4.15 Å away and 1 Ag is now 3.49 Å away), and lies 0.4 Å off the site, and 2 Ag atoms have moved 1.1 to 1.3 Å off their sites.", "In HSE06 some of the charge is in a band at a charge of 0, so that state is left out.", "These further numbers aren't settled. A state at a charge of 0 isn't counted, since some of the charge is in a band. If it is counted, then by HSE06's own states, at 0 and −1, (0/−1) lies 0.60 eV inside the valence band. The energy of so spread a hole depends on the cell. At its one k-point, the perfect crystal's highest filled level lies 0.83 eV below the valence-band top, and the hole gains up to 0.10 eV by exchange with itself.", "With so narrow a gap in r²SCAN the bands are far from parabolic, so the band mass is rough, and so is a shallow level's depth. Only the nearest neighbours are listed, so longer bonds may be left out.", "The remaining notes are on the crystal's structure and ground state.", "In r²SCAN+rVV10, a gap as narrow as this crystal's is often half the real one, or less.", "Spin–orbit coupling takes the ground state's density of states at the Fermi level from 0.00 to 0.04 per eV per atom."]}, "run_times": {"this_property": ["Our DFT code, r²SCAN single point, 2 runs (6 atoms): 6 s (75 k-points) and 9 s (320 k-points) on 4 vCPUs (AMD EPYC).", "Our DFT code, r²SCAN single point with band energies, 6 runs (6 atoms): from 9 s (196 k-points, bands at 3 k-points) to 20 s (196 k-points, bands at 88 k-points) on 4 vCPUs (AMD EPYC), summing to 73 s.", "Our DFT code, HSE06 single point with band energies, 4 runs (6 atoms, 144 k-points): from 43 s (bands at 2 k-points) to 2.6 min (bands at 13 k-points) on 16 vCPUs (AMD EPYC), summing to 8.4 min.", "Our DFT code, r²SCAN DFPT permittivity and Born charges with their ground state (6 atoms, 75 k-points): 3.6 min on 4 vCPUs (AMD EPYC).", "Our DFT code, r²SCAN DFPT Γ-point phonons with their ground state (6 atoms, 75 k-points): 12 min on 4 vCPUs (AMD EPYC).", "pydefect, finite-size charge corrections, 10 runs: 2 to 4 s each on 4 vCPUs (AMD EPYC), summing to 28 s.", "Its runs, timed or not, include those on the perfect crystal, and the semilocal search for the defect's structures."]}}